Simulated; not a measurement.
{"property": "how strain changes a hop's barrier", "host": "bixbyite Y2O3", "formula": "Y2O3", "defect": "an interstitial Ni", "symbol": "Ni_i", "method": "Plane-wave PAW DFT, in a supercell of 160 sites with one k-point away from Γ, Gaussian smearing of 0.01 eV and no symmetry, at 0 K and without vibrations, dispersion or spin–orbit coupling. The starts are the lowest form and the highest saddle of the lowest path for long-range travel that a search with elastic bands had found in r²SCAN, without strain and with an older build. r²SCAN relaxed the atoms to 0.005 eV/Å without strain, and to 0.01 at each strain of the series. The saddle, to twice those forces, came from a minimum-mode search that tested its curvature and order once but not its ends, and was mostly followed by relaxations across that mode and our own Newton steps along it. HSE06 and PBEsol each moved the atoms again, without strain. Each method has its own lattice and elastic constants, and its cutoff's middle is 570 eV in r²SCAN, 510 eV in HSE06 and 510 eV in PBEsol. Each relaxed cell was searched for lower electronic states, with an open shell's net spin held. A strained one starts from the unstrained structure and magnetic order, so another form may come lower under strain. Dipoles come from the stress less the perfect supercell's, averaged over the defect's own symmetry. Charged formation energies have Kumagai and Oba's correction, with r²SCAN's static permittivity and its slope in the strain. Their dipoles take the band edge's own slope, in place of the program's estimated offset. A barrier is a plain difference of energies.", "known_error": "This kind missed its check against measurements. The main methods missed five measured migration volumes, all small, by 93% of their mean size on average. Only one was in a host with a gap, germanium, where r²SCAN has the right sign but over twice the size. No saddle's anisotropy was checked. A migration volume can depend on the supercell's size, mostly in oxides and Ge. In r²SCAN a larger supercell changed 13 of 77 migration volumes by over 10% and 0.5 Å³, with a median of 19% among those. Ten of them were among the 32 in oxides, and two among the five in Ge.", "definitions": "Strain and stress are positive in tension. The conventional cell's a lies along x and its b in the plane of x and y, and tensors are listed as xx, yy, zz, yz, xz and xy. The elastic dipole is minus the formation energy's slope in the strain, with the atoms' chemical potentials fixed. The relaxation volume is that energy's slope in the pressure, where 1 Å³ is 6.24 meV/GPa. It's the crystal's change of volume at a fixed number of sites. An atom's listed neighbours are only its nearest, and may leave out bonds that are over about a tenth longer. A charged defect's values depend on where its electrons go, and have the Fermi level tied to the valence band's top unless they name the conduction band. Where a strain splits either edge, dipoles and slopes take its mean. The barrier is the saddle's energy over the lowest form's, which needn't lie beside it, and leaves out the defect's formation. The migration dipole is the saddle's less the mean over the lowest form's orientations, and a positive migration volume means that pressure raises the barrier. Under biaxial strain the crystal is a film on the named plane with a free face, and under uniaxial stress a bar along the named direction with free sides, both by linear elasticity. Slopes are for the printed orientation under each equivalent plane or direction. The series takes at each sign the one that lowers the energy most, as if the defect could turn, and does so for the form and the saddle separately, so it gives the easiest copy of this hop, which needn't be enough for long-range travel. The barrier's slopes hold only while a strain splits the lowest form's orientations by less than kT.", "notes": ["This charge needn't be the stable one at a given Fermi level.", "All the methods share a supercell and k-point that needn't have the host's symmetry. Where an unpaired electron has nearly equal orbitals to choose from, that can pick one or turn the dipole.", "The series has no value for the saddle at a biaxial strain of -2% and a biaxial strain of -1%, since its run didn't finish."], "host_crystal": {"space_group": "Ia-3", "a_b_c_Å": {"r²SCAN": [10.609, 10.609, 10.609], "HSE06": [10.587, 10.587, 10.587], "PBEsol": [10.544, 10.544, 10.544]}, "volume_per_atom_Å3": {"r²SCAN": 14.93, "HSE06": 14.83, "PBEsol": 14.65}, "bulk_modulus_GPa": {"r²SCAN": 149, "HSE06": 149, "PBEsol": 149}, "elastic_constants_in_r²SCAN_GPa": {"C11": 223, "C12": 112, "C44": 75}, "band_gap_eV": {"r²SCAN": 4.67, "HSE06": 5.69, "PBEsol": 4.12}, "gap_under_pressure_meV_per_GPa": {"r²SCAN": 27.2, "HSE06": 28.9, "PBEsol": 25.6}}, "lowest_form": {"charge": 2, "net_spin_μB": 2, "structure_in_r²SCAN": {"point_group_within_0.04_Å": "-3", "in_words": "One Ni lies between the sites, with 6 O at 2.16 Å and 6 Y at 2.82 Å. The largest moments, in μB, are 1.52 on Ni.", "nearest_atoms_Å": ["Ni 0.00 0.00 0.00", "O 1.02 -1.45 1.23", "O 1.23 -1.02 -1.45", "O 1.45 1.23 1.02", "O -1.02 1.45 -1.23", "O -1.23 1.02 1.45", "O -1.45 -1.23 -1.02", "Y -2.80 0.32 -0.01", "Y -0.32 -0.01 -2.80", "Y -0.01 2.80 0.32", "Y 2.80 -0.32 0.01", "Y 0.32 0.01 2.80", "Y 0.01 -2.80 -0.32"]}, "Bader_charges_and_volumes_in_r²SCAN": "Ni +1.05 e and 9.8 Å³; the perfect host's O -1.47 e and 16.2 Å³; the perfect host's Y +2.21 e and 12.9 Å³", "elastic_dipole_eV": {"r²SCAN": [5.1, 5.1, 5.1, -2.3, -2.3, 2.3], "HSE06": [5.4, 5.4, 5.4, -2.2, -2.2, 2.2], "PBEsol": [5.0, 5.0, 5.0, -2.2, -2.2, 2.2]}, "relaxation_volume_Å3": {"r²SCAN": 5.5, "HSE06": 5.8, "PBEsol": 5.4}, "relaxation_volume_with_the_Fermi_level_at_the_conduction_band_Å3": {"r²SCAN": 14.2, "HSE06": 15.1, "PBEsol": 13.6}}, "saddle": {"charge": 2, "net_spin_μB": 2, "structure_in_r²SCAN": {"point_group_within_0.04_Å": "1", "in_words": "One Ni lies between the sites, with 3 O at 1.83 to 1.87 Å and 2 Y at 2.64 Å. The host's other largest moves are Y by 0.50 Å and Y by 0.30 Å. The largest moments, in μB, are 1.46 on Ni, 0.14 on O, 0.13 on O and 0.13 on O.", "nearest_atoms_Å": ["Ni 0.00 0.00 0.00", "O -0.70 -1.60 0.55", "O 1.67 0.66 0.40", "O -0.29 0.65 -1.73", "Y 0.95 -0.93 2.28", "Y -2.19 -0.82 -1.22"]}, "Bader_charges_and_volumes_in_r²SCAN": "Ni +0.97 e and 11.4 Å³", "elastic_dipole_eV": {"r²SCAN": [8.4, 9.9, 7.9, -1.9, 4.3, 3.5], "HSE06": [8.7, 10.3, 8.0, -2.2, 4.6, 3.5], "PBEsol": [6.8, 8.9, 6.0, -2.1, 4.4, 3.3]}, "relaxation_volume_Å3": {"r²SCAN": 9.4, "HSE06": 9.6, "PBEsol": 7.8}, "relaxation_volume_with_the_Fermi_level_at_the_conduction_band_Å3": {"r²SCAN": 18.1, "HSE06": 18.9, "PBEsol": 16.0}}, "hop": {"largest_moves_between_its_ends": "Ni by (-1.3, 1.2, 1.4) Å", "barrier_eV": {"r²SCAN": 1.22, "HSE06": 1.3, "PBEsol": 1.16}, "migration_dipole_eV": {"r²SCAN": [3.3, 4.7, 2.7, -1.9, 4.3, 3.5], "HSE06": [3.2, 4.8, 2.5, -2.2, 4.6, 3.5], "PBEsol": [1.8, 3.9, 1.0, -2.1, 4.4, 3.3]}, "migration_volume_Å3": {"r²SCAN": 3.8, "HSE06": 3.8, "PBEsol": 2.4}, "slopes_of_the_barrier": {"meV_per_%_of_biaxial_strain": {"(0 0 1)": {"r²SCAN": -53, "HSE06": -56, "PBEsol": -47}, "(0 1 0)": {"r²SCAN": -12, "HSE06": -11, "PBEsol": 13}, "(1 0 0)": {"r²SCAN": -41, "HSE06": -42, "PBEsol": -31}}, "meV_per_%_of_strain_under_uniaxial_stress": {"[1 1 0]": {"r²SCAN": -63, "HSE06": -64, "PBEsol": -58}, "[1 -1 0]": {"r²SCAN": 20, "HSE06": 19, "PBEsol": 21}, "[1 0 -1]": {"r²SCAN": 47, "HSE06": 51, "PBEsol": 58}, "[1 0 1]": {"r²SCAN": -57, "HSE06": -60, "PBEsol": -47}, "[0 1 -1]": {"r²SCAN": -40, "HSE06": -43, "PBEsol": -38}, "[0 1 1]": {"r²SCAN": 7, "HSE06": 9, "PBEsol": 13}}}, "classical_rates_with_an_assumed_prefactor_of_1e13_per_s": {"at_400_°C": {"log10_of_hops_per_s": {"r²SCAN": 3.8, "HSE06": 3.3, "PBEsol": 4.3}, "factor_at_1_GPa_of_pressure": {"r²SCAN": 0.66, "HSE06": 0.66, "PBEsol": 0.77}, "range_of_the_methods_in_decades": 1.0}}}, "agreement_of_the_methods": "Each of the defect's volumes and slopes has 3 methods. Of the 14 that aren't close to zero, they differ on the sign of 1 (the biaxial slope for the barrier on (0 1 0)), and their range is a median 17% of the largest size.", "series_in_r²SCAN": {"hydrostatic_pressure": {"volume_change_%": [-1.5, 0.0, 1.5], "pressure_GPa": [2.31, 0.0, -2.16], "lowest_form": {"mean_distance_from_Ni_to_its_6_nearest_O_Å": [2.152, 2.158, 2.164]}, "saddle": {"mean_distance_from_Ni_to_its_3_nearest_O_Å": [1.836, 1.848, 1.862]}, "barrier_eV": [1.283, 1.225, 1.174]}, "biaxial_strain_on_(0 0 1)_unless_another_is_named": {"strain_%": [-2.0, -1.0, 0.0, 1.0, 2.0], "stress_GPa": [-4.7, -2.29, 0.0, 2.16, 4.2], "volume_change_per_unit_strain": 0.99, "lowest_form": {"mean_distance_from_Ni_to_its_6_nearest_O_Å": [2.15, 2.154, 2.158, 2.162, 2.165]}, "saddle": {"mean_distance_from_Ni_to_its_3_nearest_O_Å": [null, null, 1.848, 1.851, 1.854]}, "barrier_eV": [null, null, 1.225, 1.167, 1.099]}, "uniaxial_stress_along_[1 1 0]_unless_another_is_named": {"strain_%": [-1.0, 0.0, 1.0], "stress_GPa": [-1.81, 0.0, 1.76], "volume_change_per_unit_strain": 0.4, "lowest_form": {"direction": ["[1 -1 0]", null, "[1 1 0]"], "mean_distance_from_Ni_to_its_6_nearest_O_Å": [2.154, 2.158, 2.157]}, "saddle": {"direction": ["[1 0 -1]", null, "[1 1 0]"], "mean_distance_from_Ni_to_its_3_nearest_O_Å": [1.842, 1.848, 1.85]}, "barrier_eV": [1.203, 1.225, 1.192]}}, "run_times": ["r²SCAN relaxation and search for lower states of the perfect supercell, in the DFT code (160 atoms): 117 s on 16 vCPUs (AMD EPYC).", "r²SCAN relaxation and search for lower states, in the DFT code (161 atoms): 328 s on 16 vCPUs (AMD EPYC 9755).", "r²SCAN relaxations and searches for lower states under strain of the perfect supercell, in the DFT code, 6 runs (160 atoms): 215 to 550 s each on 16 vCPUs (AMD EPYC).", "r²SCAN relaxations and searches for lower states under strain, in the DFT code (161 atoms): 2,210 s on 16 vCPUs (AMD EPYC 9755).", "r²SCAN saddle search and search for lower states, in the DFT code (161 atoms): 2,758 s on 16 vCPUs (AMD EPYC 9755).", "r²SCAN saddle searches and searches for lower states under strain, in the DFT code (161 atoms): 6,200 s on 16 vCPUs (Intel Xeon 6975P-C).", "HSE06 relaxation and search for lower states of the perfect supercell, in the DFT code (160 atoms): 39 s on one H200.", "HSE06 relaxation and search for lower states, in the DFT code (161 atoms): 39 s on one H100.", "HSE06 saddle search and search for lower states, in the DFT code (161 atoms): 96 s on one H100.", "PBEsol relaxation and search for lower states of the perfect supercell, in the DFT code (160 atoms): 136 s on 8 vCPUs (AMD EPYC).", "PBEsol relaxation and search for lower states, in the DFT code (161 atoms): 374 s on 8 vCPUs (AMD EPYC 9755).", "PBEsol saddle search and search for lower states, in the DFT code (161 atoms): 1,698 s on 8 vCPUs (AMD EPYC 9755)."]}